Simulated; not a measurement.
{"formula": "LiOsCl6", "space_group": "C2/m", "property": "relaxed structure and formation energy", "method": {"name": "r²SCAN+rVV10", "program": "dft", "known_error": "On layered crystals in our tests, it missed measured formation enthalpies by 0.08 eV per atom and volumes by 1.9% on average. Its competing phases and elements may have used any of our builds. Put on one zero, their energies agreed within 0.13 meV per atom in nine of ten, but about one magnetic run in fifty ended in another state."}, "notes": ["The values with spin–orbit coupling rest on a further run, with no atom moved and the spins started along c. All the others leave it out.", "The hull is built from a list of measured and predicted phases of these elements, in the same method. Most of those were relaxed by a learned potential and then loosely by DFT, which in a few left the potential's cell as it was.", "In our tests the cohesive energies of 22 transition metals missed by 0.4 eV per atom on average, and a compound carries its elements' errors in proportion.", "A label such as Cl1 counts that element's sites, in the structure's order.", "The formation energy is relative to bcc Li, hcp Os and Cl₂ molecules.", "Our list of phases has no other structure of this formula, so none was compared.", "Its gap is called direct or indirect in the zone of the magnetic cell, which is twice as large as the crystal's primitive cell and folds its bands.", "Without a U, the gap in r²SCAN+rVV10 of a compound with moments on an open d shell can be several times too narrow.", "The magnetic orders were compared without spin–orbit coupling, which is strong on Os, and can change which is lowest.", "r²SCAN+rVV10 can choose the wrong magnetic order, or give one to a crystal that really has none."], "caution": "Some of these results are doubtful; see the notes after them.", "values": {"formation_energy_eV_per_atom": -1.026, "energy_above_hull_meV_per_atom": 11, "cohesive_energy_eV_per_atom": 3.29, "band_gap_eV": 0.89, "gap_is_direct": false, "least_direct_gap_eV": 0.92, "density_g_per_cm3": 3.72, "volume_Å3_per_atom": 22.85, "magnetic_order": "antiferromagnetic", "kind_of_order_is_decided_in_this_method": true, "net_moment_μB_per_formula_unit": 0.0, "formation_energy_with_spin_orbit_eV_per_atom": -1.028, "band_gap_with_spin_orbit_eV": 0.82, "dimensions_of_bonding": 2, "is_polar": false, "nearest_neighbours_Å": {"Os–Cl": 2.29, "Li–Cl": 2.45}, "neighbours": {"Li": "6 Cl (4 at 2.45 and 2 at 2.73 Å) [LiCl₆ octahedron, uneven bonds, angles 84 to 96°]", "Os": "6 Cl (2 at 2.29 and 4 at 2.32 Å) [OsCl₆ octahedron]", "Cl1": "1 Os at 2.29 Å and 1 Li at 2.73 Å", "Cl2": "1 Os at 2.32 Å and 1 Li at 2.45 Å"}, "shortest_distances_of_other_pairs_Å": {"Li–Os": 3.47}, "lowest_mixture_of_other_formulas": [{"formula": "OsCl5", "space_group": "P-1", "share_of_atoms": 0.75, "formation_energy_eV_per_atom": -0.674, "structure_is_from": "OQMD"}, {"formula": "LiCl", "space_group": "Fm-3m", "share_of_atoms": 0.25, "formation_energy_eV_per_atom": -2.126, "structure_is_from": "the Materials Project"}], "energy_above_that_mixture_meV_per_atom": 11}, "structure": {"cell": {"a": 6.132, "b": 10.505, "c": 6.065, "beta": 110.63}, "sites": [["Li", "2a", 0, 0, 0], ["Os", "2d", 0, 0.5, 0.5], ["Cl", "4i", 0.269, 0, 0.725], ["Cl", "8j", 0.2328, 0.3444, 0.7404]], "relaxed_in": "r²SCAN+rVV10", "before_relaxation": {"source": "a calculated one from the Alexandria database", "space_group": "C2/m", "cell": {"a": 6.817, "b": 11.64, "c": 6.736, "beta": 118.02}, "sites": [["Li", "2a", 0, 0, 0], ["Os", "2d", 0, 0.5, 0.5], ["Cl", "4i", 0.3009, 0, 0.6959], ["Cl", "8j", 0.2358, 0.3587, 0.741]]}}, "notes_on_the_results": {"notes": ["DFT reaches this structure both by itself and after a learned potential has taken the relaxation's first steps. No distortion of lower symmetry was looked for, except any that an order of spins or orbitals brings, so the crystal may be unstable against one.", "Through its 6 Cl, Li shares edges with 2 Os, and corners with 2 Os. Through its 6 Cl, Os shares edges with 2 Li, and corners with 2 Li.", "The strongest bonds, judged by their lengths, form layers, and the shortest contact between those is Cl–Cl at 3.59 Å.", "In its magnetic order, a distortion strains the crystal by up to 0.2%, which is averaged out in the structure that is given."]}, "run_times": {"relaxation_and_ground_state": ["The learned potential PET-MAD, first guess at the structure, which DFT may not use (8 atoms): 18 s on 4 vCPUs (AMD EPYC).", "r²SCAN+rVV10 single point, 5 runs (8 atoms): from 10 s (60 k-points, spin-polarised) to 24 s (120 k-points, spin-polarised, light settings) on 4 vCPUs (Intel Xeon), summing to 75 s.", "r²SCAN+rVV10 single point, 17 runs (spin-polarised): from 4 s (8 atoms, 144 k-points, light settings) to 26 s (16 atoms, 75 k-points, light settings) on 16 vCPUs (Intel Xeon), summing to 3.4 min.", "r²SCAN+rVV10 relaxation, 5 runs (spin-polarised): from 4 s (8 atoms, 60 k-points, 2 steps) to 28 s (16 atoms, 108 k-points, 5 steps) on 16 vCPUs, summing to 62 s.", "r²SCAN+rVV10 single point with band energies, 4 runs (16 atoms, spin-polarised): from 18 s (32 k-points, bands at 12 k-points) to 36 s (108 k-points, bands at 15 k-points) on 16 vCPUs, summing to 1.7 min.", "r²SCAN+rVV10+SOC single point with band energies (16 atoms, 32 k-points, bands at 12 k-points): 39 s on 16 vCPUs (Intel Xeon).", "Together these used 1.9 vCPU-hours."]}}